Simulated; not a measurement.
{"formula": "Sc12Ni6Ga", "space_group": "Im-3", "property": "magnetic ground state among collinear orders", "method": {"name": "r²SCAN", "program": "dft", "known_error": "On metals with no moment on V to Ni or in an f shell in our tests, it told rightly whether a magnet has a net moment or is an antiferromagnet in 4 of 7, gave moments to 7 of 18 that have no magnetic order, and made weak magnets' moments several times too large. Its competing phases and elements may have used any of our builds. Put on one zero, their energies agreed within 0.13 meV per atom in nine of ten, but about one magnetic run in fifty ended in another state."}, "notes": ["The moments are spins alone, and a site's is that within a sphere whose radius is about 0.4 of its atom's shortest bond."], "caution": "Some of these results are doubtful; see the notes after them.", "structure": {"cell": {"a": 8.952}, "sites": [["Sc", "24g", 0, 0.1883, 0.2954], ["Ni", "12e", 0.13, 0, 0.5], ["Ga", "2a", 0, 0, 0]], "relaxed_in": "r²SCAN", "starting_structure": "a calculated one from the Alexandria database"}, "values": {"magnetic_order": "ferromagnetic", "kind_of_order_is_decided_in_this_method": false, "net_moment_μB_per_formula_unit": 2.19, "magnetisation_T": 0.071, "site_moments_μB": {"Sc": 0.06, "Ni": 0.05}, "spin_polarisation_at_fermi_level_percent": -28, "list_of_orders": [{"order": "parallel spins", "energy_meV_per_magnetic_atom": 0}, {"order": "no moments", "energy_meV_per_magnetic_atom": 2.9}]}, "ground_state": {"method": "r²SCAN", "program": "dft", "energy_above_hull_meV_per_atom": 23}, "notes_on_the_results": {"notes": ["By their coarse meshes of k-points, the list's energies can be several meV off.", "The polarisation is averaged over about 0.1 eV, and is negative since it favours the minority spin.", "The magnetic order is undecided, since the lowest states are too close to rank with confidence. One of them has no moments, and the values are for another. DFT often gives a metal weak moments that the real one lacks, so this one's may not be real.", "No state is clearly lower than this one, of those found from eight collinear starts. The list's distances and energies, per Sc or Ni atom, are from rougher runs with fewer k-points, on the structure relaxed from parallel spins. With the full k-points, and relaxed only where that promised a gain, the best other state lies 2.9 meV per Sc or Ni atom higher. One rougher run, whose opposed spins are slight within the atomic spheres, ended 2.0 meV per Sc or Ni atom above parallel spins, and isn't counted among the other states."]}}